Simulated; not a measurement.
{"formula": "LaAg2Zn3", "space_group": "P6/mmm", "property": "electron–phonon coupling and superconductivity", "method": {"name": "Harmonic phonons and their coupling to the electrons by linear response in r²SCAN, without spin–orbit coupling, and then the isotropic Eliashberg equations, with an assumed μ* of 0.13, the conventional value (arXiv:cond-mat/9604124), which we take at the phonons' root mean square energy", "program": "dft", "known_error": "In our tests on 39 superconductors it gave 0.3 to 5.5 times the measured transition temperature, and typically 1.3 times, on 20 its λ was typically 1.5 times the value inferred from experiment, and a few metals that hardly superconduct, or don't, got transitions of up to 12 K."}, "notes": ["The mesh of phonons stands for a supercell 13 Å wide. The electrons' smearing of 0.4 eV, with which the phonons were calculated, can hide a weak charge-density wave. For the sums over the Fermi surface, the phonons and their coupling were interpolated onto a much denser mesh.", "Our own script gets the gap at 0 K, which is Δ and not 2Δ, from the isotropic transition by Mitrović's fit, the coherence length from that gap, and the penetration depth from λ and the plasma energy, as means over directions for a crystal without defects."], "caution": "Some of these results are doubtful; see the notes after them.", "structure": {"cell": {"a": 5.455, "c": 4.467}, "sites": [["La", "1a", 0, 0, 0], ["Ag", "2c", "1/3", "2/3", 0], ["Zn", "3g", 0.5, 0, 0.5]], "relaxed_in": "r²SCAN", "starting_structure": "a calculated one, made by putting other elements into a structure from the Materials Project or the Crystallography Open Database and relaxing it with the learned potential PET-OMat"}, "values": {"electron_phonon_coupling_lambda": 0.59, "lambda_by_the_element_that_moves": {"La": 0.12, "Ag": 0.15, "Zn": 0.32}, "three_lowest_branches_share_of_lambda_percent": 35, "most_strongly_coupled_share_of_the_zone_that_gives_half_of_lambda_percent": 46, "superconducting_temperature_K": 1.5, "superconducting_temperature_at_other_mu_star_K": {"0.10": 2.3, "0.16": 0.96}, "superconducting_temperature_anisotropic_K": 1.8, "superconducting_temperature_by_mcmillans_formula_K": 1.7, "superconducting_temperature_by_allen_and_dynes_formula_K": 1.7, "superconducting_gap_meV": 0.24, "gap_spread_percent": 74, "london_penetration_depth_nm": 49, "coherence_length_nm": 360, "sommerfeld_coefficient_with_phonon_enhancement_mJ_per_K2_per_mol_of_formula_units": 10, "states_of_both_spins_at_fermi_level_per_eV_per_atom": 0.46, "plasma_energy_eV": 5.1, "root_mean_square_fermi_speed_1e6_m_per_s": 0.64, "coupling_weighted_logarithmic_mean_phonon_energy_meV": 9.8, "coupling_weighted_root_mean_square_phonon_energy_meV": 11, "lambda_times_mean_square_phonon_energy_meV2": 73, "phonon_energy_below_which_half_of_lambda_lies_meV": 8.8, "highest_phonon_energy_meV": 26}, "ground_state": {"method": "r²SCAN", "program": "dft", "energy_above_hull_meV_per_atom": 0, "magnetic_order": "none"}, "notes_on_the_results": {"notes": ["The anisotropic transition temperature is from equations that let the gap vary over the Fermi surface, and follow the density of states away from the Fermi level. At a quarter of that temperature, the middle 90% of the states at the Fermi level have gaps of 0.15 to 0.34 meV, a spread of 74% of their mean.", "With an eighth of the points on the mesh for the Fermi surface, λ comes out 1% lower, and the transition within 0.1 K. The full mesh's density of states is within 3% of the converged one. The phonons' own mesh wasn't refined. The phonons were calculated directly at none of the wavevectors that would double the primitive cell, so an instability there could be missed."]}, "run_times": {"this_property": ["r²SCAN single point, 2 runs (6 atoms): 6 s (5×5×5 k-mesh) and 34 s (891 k-points) on 4 vCPUs.", "r²SCAN relaxation (6 atoms, 441 k-points, 4 steps): 7 s on 4 vCPUs (Intel Xeon 6975P-C).", "r²SCAN DFPT electron–phonon coupling with its ground state, Boltzmann resistivity and Eliashberg equations (6 atoms, 6×6×6 k-mesh, 3×3×3 q-mesh, 18×18×18 fine k- and q-mesh): 4.2 min on 60 vCPUs (Intel Xeon).", "Together these used 4.3 vCPU-hours."]}}